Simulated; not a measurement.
{"formula": "CaPdAlSi2", "space_group": "I-4m2", "property": "relaxed structure and formation energy", "method": {"name": "r²SCAN", "program": "dft", "known_error": "On alloys and other crystals with few anions or none in our tests, it missed measured formation enthalpies by 0.05 eV per atom and volumes by 1.5% on average. Its competing phases and elements may have used one too. Put on one zero, their energies agreed within 0.13 meV per atom in nine of ten, but about one magnetic run in fifty ended in another state."}, "notes": ["A learned potential took the relaxation's first steps, and DFT finished it. No distortion of lower symmetry was looked for, except any that an order of spins or orbitals brings, so the crystal may be unstable against one.", "The hull is built from a list of measured and predicted phases of these elements, in the same method. Most of those were relaxed by a learned potential and then loosely by DFT, which in a few left the potential's cell as it was.", "In our tests the cohesive energies of 22 transition metals missed by 0.4 eV per atom on average, and a compound carries its elements' errors in proportion.", "The states at the Fermi level are averaged over about 0.1 eV.", "Our list of phases has no other structure of this formula, so none was compared."], "values": {"formation_energy_eV_per_atom": -0.656, "energy_above_hull_meV_per_atom": 0, "cohesive_energy_eV_per_atom": 4.48, "band_gap_eV": 0.0, "states_at_fermi_level_per_eV_per_atom": 0.21, "unenhanced_sommerfeld_coefficient_mJ_per_K2_per_mol_of_atoms": 0.5, "density_g_per_cm3": 4.35, "volume_Å3_per_atom": 17.55, "magnetic_order": "none", "dimensions_of_bonding": 3, "is_polar": false, "nearest_neighbours_Å": {"Si–Si": 2.35, "Al–Si": 2.51, "Pd–Si": 2.51, "Ca–Si": 3.12}, "neighbours": {"Ca": "8 Si at 3.12 Å, 4 Pd at 3.33 Å and 4 Al at 3.33 Å", "Pd": "4 Si at 2.51 Å, 4 Al at 2.89 Å and 4 Ca at 3.33 Å", "Al": "4 Si at 2.51 Å, 4 Pd at 2.89 Å and 4 Ca at 3.33 Å", "Si": "1 Si at 2.35 Å, 2 Pd at 2.51 Å, 2 Al at 2.51 Å and 4 Ca at 3.12 Å"}, "lowest_mixture_of_other_formulas": [{"formula": "Ca2PdSi3", "space_group": "P6/mmm", "share_of_atoms": 0.545, "formation_energy_eV_per_atom": -0.733, "structure_is_by_analogy": true}, {"formula": "Pd2Al3", "space_group": "P-3m1", "share_of_atoms": 0.273, "formation_energy_eV_per_atom": -0.804, "structure_is_from": "the Materials Project"}, {"formula": "CaAl2Si2", "space_group": "P-3m1", "share_of_atoms": 0.091, "formation_energy_eV_per_atom": -0.356, "structure_is_from": "the Materials Project"}, {"formula": "Si", "share_of_atoms": 0.091}], "energy_above_that_mixture_meV_per_atom": -5}, "structure": {"cell": {"a": 4.085, "c": 10.517}, "sites": [["Ca", "2a", 0, 0, 0], ["Pd", "2c", 0, 0.5, 0.25], ["Al", "2d", 0, 0.5, 0.75], ["Si", "4e", 0, 0, 0.3882]], "relaxed_in": "r²SCAN", "before_relaxation": {"source": "a calculated one from the Alexandria database", "space_group": "I-4m2", "cell": {"a": 4.105, "c": 10.565}, "sites": [["Ca", "2a", 0, 0, 0], ["Pd", "2c", 0, 0.5, 0.25], ["Al", "2d", 0, 0.5, 0.75], ["Si", "4e", 0, 0, 0.3885]]}}, "notes_on_the_results": {"notes": ["The formation energy is relative to fcc Ca, fcc Pd (ferromagnetic in r²SCAN, unlike the real metal; the moments lower it by about 10 meV per atom), fcc Al and diamond Si.", "The relaxed crystal is itself among the listed phases, one from Alexandria.", "No moments survive from a start with parallel spins."]}, "run_times": {"relaxation_and_ground_state": ["The learned potential PET-MAD, first guess at the structure, which DFT may not use (5 atoms): 10 s on 4 vCPUs (Intel Xeon).", "r²SCAN single point, 4 runs (5 atoms): from 9 s (128 k-points, spin-polarised) to 13 s (400 k-points, spin-polarised, light settings) on 4 vCPUs (AMD EPYC), summing to 45 s.", "r²SCAN relaxation (5 atoms, 512 k-points, 4 steps): 11 s on 4 vCPUs (AMD EPYC).", "r²SCAN single point with band energies (5 atoms, 512 k-points, bands at 210 k-points): 20 s on 4 vCPUs (AMD EPYC).", "Together these used 5.7 vCPU-minutes."]}}